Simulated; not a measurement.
{"formula": "Sc3IrAl3Si2", "space_group": "P-62m", "property": "relaxed structure and formation energy", "method": {"name": "r²SCAN", "program": "dft", "known_error": "On alloys and other crystals with few anions or none in our tests, it missed measured formation enthalpies by 0.05 eV per atom and volumes by 1.5% on average. Its competing phases and elements may have used one too. Put on one zero, their energies agreed within 0.13 meV per atom in nine of ten, but about one magnetic run in fifty ended in another state."}, "notes": ["A learned potential took the relaxation's first steps, and DFT finished it. No distortion of lower symmetry was looked for, except any that an order of spins or orbitals brings, so the crystal may be unstable against one.", "The values with spin–orbit coupling rest on a further run, with no atom moved. All the others leave it out.", "The hull is built from a list of measured and predicted phases of these elements, in the same method. Most of those were relaxed by a learned potential and then loosely by DFT, which in a few left the potential's cell as it was.", "In our tests the cohesive energies of 22 transition metals missed by 0.4 eV per atom on average, and a compound carries its elements' errors in proportion.", "The states at the Fermi level are averaged over about 0.1 eV.", "Our list of phases has no other structure of this formula, so none was compared."], "structure": {"cell": {"a": 6.604, "c": 4.063}, "sites": [["Sc", "3f", 0.4179, 0, 0], ["Ir", "1a", 0, 0, 0], ["Al", "3g", 0.7608, 0, 0.5], ["Si", "2d", "1/3", "2/3", 0.5]], "relaxed_in": "r²SCAN", "before_relaxation": {"source": "a calculated one from the Alexandria database", "space_group": "P-62m", "cell": {"a": 6.621, "c": 4.072}, "sites": [["Sc", "3f", 0.4188, 0, 0], ["Ir", "1a", 0, 0, 0], ["Al", "3g", 0.7596, 0, 0.5], ["Si", "2d", "1/3", "2/3", 0.5]]}}, "values": {"formation_energy_eV_per_atom": -0.929, "energy_above_hull_meV_per_atom": 0, "cohesive_energy_eV_per_atom": 5.3, "band_gap_eV": 0.0, "states_at_fermi_level_per_eV_per_atom": 0.28, "unenhanced_sommerfeld_coefficient_mJ_per_K2_per_mol_of_atoms": 0.65, "density_g_per_cm3": 5.02, "volume_Å3_per_atom": 17.05, "magnetic_order": "none", "formation_energy_with_spin_orbit_eV_per_atom": -0.926, "band_gap_with_spin_orbit_eV": 0.0, "states_at_fermi_level_with_spin_orbit_per_eV_per_atom": 0.28, "dimensions_of_bonding": 3, "is_polar": false, "nearest_neighbours_Å": {"Al–Si": 2.57, "Ir–Al": 2.57, "Sc–Ir": 2.76}, "neighbours": {"Sc": "1 Ir at 2.76 Å, 4 Si at 2.84 Å, 6 Al (2 at 3.04 and 4 at 3.14 Å) and 4 Sc at 3.43 Å", "Ir": "6 Al at 2.57 Å and 3 Sc at 2.76 Å", "Al": "2 Si at 2.57 Å, 2 Ir at 2.57 Å, 2 Al at 2.74 Å and 6 Sc (2 at 3.04 and 4 at 3.14 Å)", "Si": "3 Al at 2.57 Å and 6 Sc at 2.84 Å"}, "shortest_distances_of_other_pairs_Å": {"Si–Si": 3.81}, "lowest_mixture_of_other_formulas": [{"formula": "ScSi", "space_group": "Cmcm", "share_of_atoms": 0.444, "formation_energy_eV_per_atom": -0.87, "structure_is_from": "the Materials Project"}, {"formula": "Sc2Ir3Al9", "space_group": "Cmcm", "share_of_atoms": 0.389, "formation_energy_eV_per_atom": -0.897, "structure_is_by_analogy": true}, {"formula": "Sc2IrAl3", "space_group": "P6_3/mmc", "share_of_atoms": 0.167, "formation_energy_eV_per_atom": -0.87, "structure_is_from": "OQMD"}], "energy_above_that_mixture_meV_per_atom": -48}, "notes_on_the_results": {"notes": ["The formation energy is relative to hcp Sc (ferromagnetic in r²SCAN, unlike the real metal; the moments lower it by about 40 meV per atom), fcc Ir, fcc Al and diamond Si.", "The relaxed crystal is itself among the listed phases, one from Alexandria.", "No lower state came from starting with parallel spins."]}, "run_times": {"relaxation_and_ground_state": ["The learned potential PET-MAD, first guess at the structure, which DFT may not use (9 atoms): 15 s on 4 vCPUs (AMD EPYC).", "r²SCAN single point, 5 runs (9 atoms): from 11 s (243 k-points, light settings) to 20 s (768 k-points) on 4 vCPUs (AMD EPYC), summing to 77 s.", "r²SCAN relaxation (9 atoms, 324 k-points, 5 steps): 21 s on 4 vCPUs (AMD EPYC).", "r²SCAN single point with band energies (9 atoms, 360 k-points, bands at 134 k-points): 35 s on 4 vCPUs (AMD EPYC).", "r²SCAN single point with density of states (9 atoms, 175 k-points, 1,400-point k-mesh for the density of states): 21 s on 4 vCPUs (AMD EPYC).", "r²SCAN+SOC single point with density of states (9 atoms, 175 k-points, 1,400-point k-mesh for the density of states): 19 s on 16 vCPUs (AMD EPYC).", "Together these used 16 vCPU-minutes."]}}